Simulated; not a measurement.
{"formula": "SrGa2Te4", "space_group": "I422", "property": "Seebeck coefficient against doping and temperature", "of": {"carriers": "holes"}, "method": {"name": "Boltzmann equation at a constant relaxation time, on HSE06's bands with spin–orbit coupling, as our own script fitted them to its levels and r²SCAN's", "program": "The DFT code and BoltzTraP2 26.3.1", "known_error": "In our tests on 16 doped crystals with gaps under 1 eV in r²SCAN, it missed 66 measured coefficients by 20 μV/K in the median, and nine in ten by under 70."}, "notes": ["BoltzTraP2 interpolated the bands from 82 k-points that symmetry leaves distinct, and misses further points near the edges by about 2 meV.", "Each mass is that of one parabolic band with as many holes and the same conductivity or Seebeck coefficient. Those are of the holes alone, and count the undoped crystal's own among them.", "The values without an axis are for grains of all orientations side by side.", "While one sign of carrier conducts, the coefficient depends on how the relaxation time changes with energy, and not on its length. The second set of values has scattering in proportion to the density of states, which in doped crystals missed measurements by more, nearly always falling short, and sometimes had the wrong sign.", "Doping only moves the Fermi level in the static crystal's bands, which is crude at 10²¹ per cm³. Phonon drag and polarons are left out, and whether the crystal can be so doped or so heated isn't calculated.", "The remaining notes are on the crystal's structure and ground state.", "Without spin–orbit coupling, a narrow gap in r²SCAN+rVV10 of a compound of Sb, Te, Hg or Tl can be too wide as well as too narrow.", "With spin–orbit coupling a gap in r²SCAN+rVV10 is usually too narrow, so it needn't be nearer the real one than the gap without."], "caution": "Some of these results are doubtful; see the notes after them.", "values": {"net_doping_per_cm3": [1e+18, 1e+19, 1e+20, 1e+21], "seebeck_coefficient_microvolt_per_K": {"300 K": [414, 225, 85, 44], "600 K": [527, 333, 164, 78], "900 K": [322, 406, 229, 105]}, "seebeck_coefficient_with_scattering_by_density_of_states_microvolt_per_K": {"300 K": [341, 155, 26, 18], "600 K": [438, 248, 79, 27], "900 K": [-178, 290, 131, 35]}, "seebeck_coefficient_by_axis_microvolt_per_K": {"a": {"300 K": [429, 243, 118, 47], "600 K": [571, 379, 209, 83], "900 K": [202, 448, 269, 112]}, "c": {"300 K": [410, 220, 72, 41], "600 K": [510, 315, 140, 72], "900 K": [407, 383, 204, 98]}}, "conductivity_over_relaxation_time_1e18_per_ohm_m_s": {"300 K": [0.074, 0.71, 5.3, 28], "600 K": [0.054, 0.53, 4.5, 28], "900 K": [0.061, 0.42, 3.8, 27]}, "conductivity_over_relaxation_time_by_axis_1e18_per_ohm_m_s": {"a": {"300 K": [0.024, 0.24, 2.2, 23], "600 K": [0.023, 0.23, 2.3, 22], "900 K": [0.038, 0.22, 2.2, 21]}, "c": {"300 K": [0.17, 1.7, 11, 40], "600 K": [0.12, 1.1, 8.9, 40], "900 K": [0.11, 0.81, 7.0, 40]}}, "undoped_seebeck_coefficient_microvolt_per_K": {"600 K": -234, "900 K": -199}, "undoped_seebeck_coefficient_with_scattering_by_density_of_states_microvolt_per_K": {"600 K": -560, "900 K": -412}, "undoped_seebeck_coefficient_by_axis_microvolt_per_K": {"a": {"600 K": -463, "900 K": -316}, "c": {"600 K": 25, "900 K": -48}}, "undoped_conductivity_over_relaxation_time_1e18_per_ohm_m_s": {"600 K": 0.0031, "900 K": 0.058}, "undoped_conductivity_over_relaxation_time_by_axis_1e18_per_ohm_m_s": {"a": {"600 K": 0.0024, "900 K": 0.049}, "c": {"600 K": 0.0043, "900 K": 0.075}}, "undoped_carriers_of_each_sign_per_cm3": {"600 K": 1.8e+16, "900 K": 3.7e+17}, "fermi_level_below_the_valence_band_top_eV": {"300 K": [-0.06, 0.01, 0.11, 0.34], "600 K": [-0.19, -0.07, 0.08, 0.33], "900 K": [-0.34, -0.17, 0.03, 0.31]}, "conductivity_mass_in_electron_masses": {"300 K": [0.38, 0.4, 0.53, 0.99], "600 K": [0.52, 0.53, 0.63, 1.0], "900 K": [0.67, 0.67, 0.74, 1.0]}, "seebeck_mass_in_electron_masses": {"300 K": [0.54, 0.55, 0.64, 1.5], "600 K": [0.65, 0.66, 0.75, 1.4], "900 K": [0.81, 0.81, 0.88, 1.3]}, "highest_power_factor_over_relaxation_time_1e10_W_per_m_K2_s": {"300 K": 5.6, "600 K": 17, "900 K": 30}, "doping_at_that_power_factor_per_cm3": {"300 K": 1e+21, "600 K": 1e+21, "900 K": 9e+20}, "seebeck_coefficient_at_that_power_factor_microvolt_per_K": {"300 K": 44, "600 K": 78, "900 K": 110}, "with_a_coefficient_of_at_least_100_microvolt_per_K": {"highest_power_factor_over_relaxation_time_1e10_W_per_m_K2_s": {"300 K": 4.3, "600 K": 14}, "doping_at_that_power_factor_per_cm3": {"300 K": 3e+19, "600 K": 4e+20}, "seebeck_coefficient_at_that_power_factor_microvolt_per_K": {"300 K": 140, "600 K": 100}}, "gap_of_these_bands_eV": 0.71}, "structure": {"cell": {"a": 8.256, "c": 6.685}, "sites": [["Sr", "2a", 0, 0, 0], ["Ga", "4c", 0, 0.5, 0], ["Te", "8j", 0.1747, 0.6747, 0.25]], "relaxed_in": "r²SCAN+rVV10", "starting_structure": "a calculated one from the Materials Project"}, "ground_state": {"method": "r²SCAN+rVV10", "program": "dft", "energy_above_hull_meV_per_atom": 11, "magnetic_order": "none"}, "notes_on_the_results": {"notes": ["The bands are r²SCAN's, corrected by a fit to HSE06's own levels at 36 k-points. Near the edges the fit misses a point that is left out of it by about 2 meV, on average.", "The bands have a gap of 0.71 eV, against a gap of 0.39 eV in r²SCAN with spin–orbit coupling.", "Within 0.3 eV of their top, the valence bands have maxima at Γ (one valley) and at Γ (one valley, 0.28 eV lower).", "The undoped crystal's own electrons and holes change the coefficient by 10 μV/K or more up to 10¹⁸ per cm³ at 900 K, and the second set's often at heavier doping and lower temperature too. Those values hang on the gap, and on giving electrons and holes the same relaxation time.", "The undoped values hang on the gap, and the coefficient above all on the assumption that electrons and holes have the same relaxation time. At 600 K they hold only for a perfect crystal, since a real one's defects can outnumber so few carriers. At 300 K the gap is too wide for the sums to give them.", "The highest power factor is sought among the dopings of 10¹⁷ to 10²¹ per cm³ that give the coefficient the carriers' own sign, and leave the Fermi level within 0.5 eV of the gap. At 300 and 600 K it is still rising at one of those limits. At 300 and 600 K its coefficient is under 100 μV/K in size, so the carriers' own conduction of heat would leave a poor thermoelectric.", "The remaining notes are on the crystal's structure and ground state.", "The crystal lies 11 meV per atom above another structure of this formula, a measured one (COD 1536651) in space group Cccm."]}, "run_times": {"this_property": ["r²SCAN single point, 2 runs (7 atoms): 6 s (45 k-points) and 11 s (192 k-points) on 4 vCPUs (AMD EPYC).", "r²SCAN single point with band energies, 2 runs (7 atoms, 96 k-points): 9 s (bands at 6 k-points) and 18 s (bands at 59 k-points) on 4 vCPUs (AMD EPYC).", "r²SCAN+SOC single point with band energies, 3 runs (7 atoms, 96 k-points): from 29 s (bands at 37 k-points) to 51 s (bands at 85 k-points) on 16 vCPUs (Intel Xeon), summing to 1.9 min.", "r²SCAN+SOC single point with band energies, 2 runs (7 atoms, 96 k-points): 43 s (bands at 4 k-points) and 60 s (bands at 6 k-points) on 4 vCPUs (Intel Xeon).", "Gaussian-process model of a hybrid's correction to the bands, 3 runs: 2 s each on 4 vCPUs (AMD EPYC), summing to 6 s.", "HSE06+SOC single point with band energies, 2 runs (7 atoms, 3×3×3 k-mesh, light settings): 99 s (bands at 12 k-points) and 5.1 min (bands at 18 k-points) on 16 vCPUs.", "BoltzTraP2, band interpolation and Boltzmann transport (7 atoms, 10 bands, 82 irreducible k-points): 7 s on 4 vCPUs (AMD EPYC).", "BoltzTraP2, band interpolation and search for valleys (7 atoms, 10 bands, 82 irreducible k-points): 3 s on 4 vCPUs (AMD EPYC).", "Together these used 2.5 vCPU-hours."]}}